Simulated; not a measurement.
{"formula": "Cs3Mn2SnBr9", "space_group": "P-3m1", "property": "altermagnetism and spin splitting", "method": {"name": "r²SCAN+U+rVV10 (U = 1.7 eV on Mn)", "program": "dft", "known_error": "Its classing of a given order agreed with a second analysis for all 137 antiferromagnets in our tests, so it is as sure as the calculated order and structure."}, "notes": ["In the calculated order, spins are opposed in all of the Mn–Mn pairs at 5.39 Å and in none at 7.78 Å. The real crystal's pattern can be another.", "The values leave out spin–orbit coupling.", "The remaining notes are on the crystal's structure and ground state.", "In our tests on five chlorides and bromides, the gap in r²SCAN with a U was up to 1.5 eV too narrow.", "r²SCAN+U+rVV10 can choose the wrong magnetic order, or give one to a crystal that really has none."], "caution": "The crystal's structure or ground state is in some doubt; see the notes after the results.", "values": {"is_altermagnet": false, "largest_spin_moment_within_a_sphere_μB": 4.52}, "structure": {"cell": {"a": 7.775, "c": 9.558}, "sites": [["Cs", "1a", 0, 0, 0], ["Cs", "2d", "1/3", "2/3", 0.3321], ["Mn", "2d", "1/3", "2/3", 0.8442], ["Sn", "1b", 0, 0, 0.5], ["Br", "3e", 0.5, 0, 0], ["Br", "6i", 0.1738, 0.8262, 0.6783]], "relaxed_in": "r²SCAN+U+rVV10 (U = 1.7 eV on Mn)", "starting_structure": "a calculated one from the Alexandria database"}, "ground_state": {"method": "r²SCAN+U+rVV10", "program": "dft", "energy_above_hull_meV_per_atom": 20, "magnetic_order": "antiferromagnetic"}, "notes_on_the_results": {"notes": ["It isn't an altermagnet, since an inversion takes one spin's atoms to the other's, which makes the two spins' bands the same at every k-point. None of the orders that were searched is one.", "The remaining notes are on the crystal's structure and ground state.", "In rougher runs, whose k-points may differ, another magnetic order lies only 1.5 meV per Mn above the one that is given, and has a gap in r²SCAN+U+rVV10 that is about 0.4 eV narrower."]}}